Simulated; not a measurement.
{"formula": "C12H19BiN2O4S", "space_group": "Pc", "property": "orbital make-up of the electronic states", "method": {"name": "r²SCAN+rVV10, with Löwdin's projections of the states", "program": "our DFT code", "known_error": "In our tests on 61 crystals, our DFT code and VASP agreed within 0.05 eV on a centre and 1 point on a share nine times in ten, but another choice of orbitals often changes a share by 10 to 60% of itself, and typically moves a centre by 0.1 eV, or by 0.3 for an early metal's d and 0.7 for a metal's p."}, "notes": ["Our DFT code projects the states on free atoms' orbitals, made orthogonal by Löwdin's method, and our own script averages over energy, so counts and shares are approximate.", "A shell's centre is the mean energy of the middle 80% of its filled states, over all its element's atoms, and its marks are the means around their 10% and 90% points. Its count includes its share of the bonds, so a formally empty shell has one too.", "What a shell has below the lowest energy that is counted, as in the 2s bands of N, O and F, is left out, so its count can be short.", "Energies are from the valence-band top, and states are counted down to −12 eV, or −17 for Bi 6s. A shell may have gaps between its marks, so its centre is a mean and needn't be a level. Weight in a distant band can pull a mark far out, and the centre too.", "The shares of the highest filled and the lowest empty state are means over any states that are degenerate with them. Those within 0.3 eV can differ, since a flatter band nearby can outweigh that state.", "The rest of the states lies in shells that aren't named, such as most elements' outer s, or in no orbital, as between the atoms.", "These states are calculated without spin–orbit coupling, which would split Bi 6p.", "The remaining notes are on the crystal's structure and ground state.", "The gap in r²SCAN+rVV10 is typically 20 to 30% too narrow, by our tests.", "With spin–orbit coupling a gap in r²SCAN+rVV10 is usually too narrow, so it needn't be nearer the real one than the gap without."], "caution": "The crystal's structure or ground state is in some doubt; see the notes after the results.", "values": {"filled_shells": {"N 2p": {"electrons_per_atom": 3.1, "centre_eV": -4.09, "lower_mark_eV": -7.3, "upper_mark_eV": -0.2}, "H 1s": {"electrons_per_atom": 0.7, "centre_eV": -4.86, "lower_mark_eV": -8.8, "upper_mark_eV": -2.2}, "Bi 6s": {"electrons_per_atom": 1.8, "centre_eV": -8.37, "lower_mark_eV": -11.0, "upper_mark_eV": -1.6}, "Bi 6p": {"electrons_per_atom": 1.8, "centre_eV": -2.24, "lower_mark_eV": -6.9, "upper_mark_eV": -0.4}, "C 2p": {"electrons_per_atom": 2.9, "centre_eV": -4.4, "lower_mark_eV": -8.1, "upper_mark_eV": -0.8}, "O 2p": {"electrons_per_atom": 4.9, "centre_eV": -2.8, "lower_mark_eV": -6.7, "upper_mark_eV": -0.4}, "S 3p": {"electrons_per_atom": 1.2, "centre_eV": -6.02, "lower_mark_eV": -6.9, "upper_mark_eV": -4.0}}, "shares_within_0.3_eV_of_the_valence_band_top_percent": {"C 2p": 36, "O 2p": 24, "N 2p": 21, "H 1s": 9, "Bi 6p": 3, "Bi 6s": 2, "the rest": 4}, "shares_within_0.3_eV_of_the_conduction_band_bottom_percent": {"C 2p": 52, "Bi 6p": 29, "O 2p": 4, "N 2p": 4, "H 1s": 2, "the rest": 8}, "shares_of_the_highest_filled_state_percent": {"N 2p": 37, "C 2p": 20, "O 2p": 19, "H 1s": 14, "Bi 6s": 3, "Bi 6p": 1, "the rest": 6}, "shares_of_the_lowest_empty_state_percent": {"C 2p": 48, "Bi 6p": 33, "O 2p": 5, "N 2p": 3, "H 1s": 3, "the rest": 9}}, "structure": {"cell": {"a": 8.821, "b": 8.447, "c": 11.107, "beta": 106.6}, "sites": [["N", "2a", -0.001, 0.0326, -0.0016], ["N", "2a", 0.4121, 0.3299, 0.7015], ["H", "2a", 0.0152, 0.1958, 0.1439], ["H", "2a", 0.0638, 0.1066, 0.8392], ["H", "2a", 0.0548, 0.4177, 0.279], ["H", "2a", 0.0737, 0.2542, 0.9548], ["H", "2a", 0.3073, 0.4803, 0.5499], ["H", "2a", 0.3245, 0.3116, 0.8564], ["H", "2a", 0.3405, 0.5097, 0.8068], ["H", "2a", 0.4909, 0.3968, 0.5475], ["H", "2a", 0.4836, 0.4448, 0.1543], ["H", "2a", 0.557, 0.1943, 0.8476], ["H", "2a", 0.6263, 0.3919, 0.8383], ["H", "2a", 0.6426, 0.2482, 0.726], ["H", "2a", 0.702, 0.3362, 0.4891], ["H", "2a", 0.7772, 0.4464, 0.1465], ["H", "2a", 0.7757, 0.0767, 0.4145], ["H", "2a", 0.8178, 0.1484, 0.0541], ["H", "2a", 0.8866, 0.1957, 0.8548], ["H", "2a", 0.9354, 0.1386, 0.3576], ["H", "2a", 0.9309, 0.0095, 0.1637], ["Bi", "2a", 0.2734, 0.0894, 0.587], ["C", "2a", 0.0054, 0.1539, 0.9056], ["C", "2a", 0.0219, 0.4875, 0.7105], ["C", "2a", 0.0925, 0.2601, 0.6086], ["C", "2a", 0.1365, 0.3813, 0.6962], ["C", "2a", 0.3068, 0.3889, 0.7744], ["C", "2a", 0.4254, 0.4482, 0.6075], ["C", "2a", 0.5689, 0.2887, 0.7839], ["C", "2a", 0.8233, 0.3499, 0.5468], ["C", "2a", 0.8664, 0.471, 0.6354], ["C", "2a", 0.902, 0.1065, 0.442], ["C", "2a", 0.9377, 0.2426, 0.5339], ["C", "2a", 0.9372, 0.1012, 0.0964], ["O", "2a", 0.2216, 0.2116, 0.3863], ["O", "2a", 0.3017, 0.0241, 0.7972], ["O", "2a", 0.2996, 0.2279, 0.1938], ["O", "2a", 0.4972, 0.175, 0.3956], ["S", "2a", 0.3353, 0.1522, 0.3172]], "relaxed_in": "r²SCAN+rVV10", "starting_structure": "a measured one from the Crystallography Open Database"}, "ground_state": {"method": "r²SCAN+rVV10", "program": "our DFT code", "energy_above_hull_meV_per_atom": 185, "magnetic_order": "none"}, "notes_on_the_results": {"notes": ["The remaining notes are on the crystal's structure and ground state.", "The crystal's relaxation moved far from the starting structure.", "Its volume ends 5% smaller than in the measured structure from which it began. The calculation leaves out thermal and zero-point expansion."]}, "run_times": {"this_property": ["Our DFT code, r²SCAN+rVV10 single point with density of states (78 atoms, 3×3×3 k-mesh, 294-point k-mesh for the density of states): 5.8 min on 16 vCPUs (AMD EPYC)."]}}